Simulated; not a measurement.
{"formula": "CaAl2O4", "space_group": "P2_1/m", "property": "Bader charges", "method": {"name": "r²SCAN, with Bader's analysis of the density", "program": "our DFT code", "known_error": "In our tests on over 100 crystals, our DFT code's and VASP's mean charges of an element differed by 0.01 e in the median, and by about 0.3 e at most, in perchlorates, where our DFT code's match a calculation with all the electrons."}, "notes": ["Sites are numbered by element in the order of the structure's list, and are given only where an element's atoms differ by 0.05 e or more.", "A Bader charge is not an oxidation state: in a salt it's usually smaller, and in an alloy it also counts how the atoms share the space.", "Our own script averages the atoms' charges, and gives any maximum of the density on a bond between two like atoms of a non-metal or metalloid to those atoms.", "The remaining notes are on the crystal's structure and ground state.", "The gap in r²SCAN is typically 20 to 30% too narrow, by our tests."], "structure": {"cell": {"a": 5.559, "b": 3.761, "c": 7.052, "beta": 101.4}, "sites": [["Ca", "2e", 0.2313, 0.25, 0.4282], ["Al", "2e", 0.3464, 0.25, 0.8712], ["Al", "2e", 0.8442, 0.25, 0.8877], ["O", "2e", 0.0424, 0.25, 0.6969], ["O", "2e", 0.1433, 0.25, 0.0746], ["O", "2e", 0.5568, 0.25, 0.6934], ["O", "2e", 0.6421, 0.25, 0.0715]], "relaxed_in": "r²SCAN", "starting_structure": "a calculated one from the Materials Project"}, "values": {"mean_charges_e": {"Ca": 1.59, "Al": 2.58, "O": -1.69}, "charges_of_unlike_sites_e": {"O1": -1.65, "O2": -1.73, "O3": -1.65, "O4": -1.73}, "mean_basin_volumes_Å3": {"Ca": 11.8, "Al": 3.1, "O": 13.6}}, "ground_state": {"method": "r²SCAN", "program": "our DFT code", "energy_above_hull_meV_per_atom": 0, "magnetic_order": "none"}, "run_times": {"this_property": ["Our DFT code, r²SCAN single point with Bader charges (14 atoms, 280 k-points): 16 s on 4 vCPUs (AMD EPYC)."]}}